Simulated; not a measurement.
{"formula": "Nb2Ru3Zn", "space_group": "Cmmm", "property": "Bader charges", "method": {"name": "r²SCAN, with Bader's analysis of the density", "program": "our DFT code", "known_error": "In our tests on over 100 crystals, our DFT code's and VASP's mean charges of an element differed by 0.01 e in the median, and by about 0.3 e at most, in perchlorates, where our DFT code's match a calculation with all the electrons."}, "notes": ["Sites are numbered by element in the order of the structure's list, and are given only where an element's atoms differ by 0.05 e or more.", "A Bader charge is not an oxidation state: in a salt it's usually smaller, and in an alloy it also counts how the atoms share the space.", "Our own script averages the atoms' charges, and gives any maximum of the density on a bond between two like atoms of a non-metal or metalloid to those atoms.", "Electrons between the atoms, as in an electride, count as an atom's unless the density has a maximum there."], "structure": {"cell": {"a": 4.344, "b": 13.025, "c": 3.174}, "sites": [["Nb", "4i", 0, 0.341, 0], ["Ru", "2c", 0.5, 0, 0.5], ["Ru", "4j", 0, 0.1704, 0.5], ["Zn", "2a", 0, 0, 0]], "relaxed_in": "r²SCAN", "starting_structure": "a calculated one from the Alexandria database"}, "values": {"mean_charges_e": {"Nb": 1.29, "Ru": -0.93, "Zn": 0.23}, "charges_of_unlike_sites_e": {"Ru1": -0.88, "Ru2": -0.96}, "mean_basin_volumes_Å3": {"Nb": 12.5, "Ru": 17.7, "Zn": 11.7}}, "ground_state": {"method": "r²SCAN", "program": "our DFT code", "energy_above_hull_meV_per_atom": 3, "magnetic_order": "none"}, "run_times": {"this_property": ["Our DFT code, r²SCAN single point with Bader charges (6 atoms, 972 k-points): 25 s on 4 vCPUs (AMD EPYC)."]}}